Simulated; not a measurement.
{"formula": "Mg3Rh2", "space_group": "P4/mbm", "property": "optical response and colour of a metal", "method": {"name": "r²SCAN", "program": "dft", "known_error": "In our tests on 21 metals, its reflectance near 633 nm missed the measured one by 4 percentage points in the median, but by 19 to 28 in copper, TiN and AuAl₂, and in an earlier test by 38 in VN."}, "notes": ["The spectrum is that of independent particles, without local fields or spin–orbit coupling. The free electrons' damping isn't calculated, but taken as 0.1 eV. The transitions between bands are smeared by 0.1 eV, and their lifetimes, which would smooth peaks and dips, are left out.", "A reflectance is a flat surface's at normal incidence, and the colour is that of its mirror reflection in daylight. They and ε are means over polarisations. The film is free-standing and has that mean ε, and the sunlight is AM1.5G. The sphere is far smaller than the wavelength, and a value for a range is a mean over photon energy.", "The lowest plasmon is taken as the first energy at which ε₁ rises through zero with an ε₂ under 2, or under 5 if that zero is sharp. The strongest peak of energy loss can lie far higher. Over 8 eV ε₁ often grazes zero, so the plasmon can be many eV wide, and another zero could have counted. Its energy hasn't been tested against measurement."], "structure": {"cell": {"a": 6.813, "c": 3.6}, "sites": [["Mg", "2a", 0, 0, 0], ["Mg", "4h", 0.1579, 0.6579, 0.5], ["Rh", "4g", 0.3599, 0.8599, 0]], "relaxed_in": "r²SCAN", "starting_structure": "a calculated one from the Alexandria database"}, "values": {"unscreened_plasma_energy_of_free_electrons_eV": 2.73, "least_unscreened_plasma_energy_over_polarisations_eV": 1.95, "polarisation_of_plasmon_and_onset": "along c", "lowest_plasmon_eV": 13.02, "interband_onset_eV": null, "reflectance_percent": {"450 nm": 46, "550 nm": 50, "633 nm": 57, "650 nm": 57}, "permittivity_at_633_nm": {"ε1": -3.1, "ε2": 17}, "interband_ε2": {"0.5 eV": 56, "0.75 eV": 31, "1 eV": 27, "1.25 eV": 37, "1.5 eV": 24, "2 eV": 16, "3 eV": 12, "5 eV": 4.9}, "plasmonic_quality_−ε1/ε2_at_633_nm": 0.19, "colour_CIELAB": {"L*": 77, "a*": 3, "b*": 5, "C*": 6}, "sunlight_absorbed_by_an_opaque_piece_percent": 42, "daylight_through_a_10_nm_film_percent": 32, "width_of_hyperbolic_range_eV": 0.0, "absorption_of_a_small_sphere_in_water_um2_per_um3": {"400 to 700 nm": 20, "700 to 1350 nm": 4.7}, "mean_interband_ε2_from_800_to_2500_nm": 33}, "ground_state": {"method": "r²SCAN", "program": "dft", "energy_above_hull_meV_per_atom": 52, "magnetic_order": "none"}, "notes_on_the_results": {"notes": ["The free electrons' plasma energy is 2.73 eV (1.9 across c and 3.8 along c). The plasmon is given for light polarised along c, where the crystal conducts best. That polarisation's ε₁ first rises through zero at 2.87 eV, but with an ε₂ of 6.3 that is too damped to count as a plasmon. The lowest zero that is sharp, or has little loss, is the plasmon at 13.02 eV.", "Up to 8 eV, the mean ε₂ of the transitions between bands has a local peak of 38 at 1.3 eV. For light polarised along c, the ε₂ of the transitions between bands is already over 1 at 0.3 eV, the lowest energy that is looked at, so no onset is given. A clear window, in which it stays under 1 just above the plasmon, is looked for only where the plasmon lies under 5 eV.", "At 633 nm, depending on the polarisation, it reflects 55% across c and 60% along c, a contrast of 5 points.", "The absorption of a small sphere of it in water has no strong, clear peak between 0.5 and 5 eV, but rises to 109 μm² per μm³ by 5 eV. The sphere's plasmon needs ε₁ near −3.5 and a small ε₂.", "From 0.3 eV, the lowest energy that is looked at, to 1.37 eV, ε₁ is negative for one polarisation and positive for another, and that is the widest of several such stretches. But to count as hyperbolic it has to be larger in size than ε₂ in both, and no such range is 0.05 eV wide. Within that stretch it comes nearest at 0.64 eV, where ε is 23 + 27i across c and −84 + 68i along c.", "The remaining notes are on the crystal's structure and ground state.", "The crystal lies 52 meV per atom above another structure of this formula, one built by analogy with a form of Rh₂Pt₃, in space group I4/mmm."]}, "run_times": {"this_property": ["r²SCAN single point with independent-particle optics (10 atoms, 350 k-points, 175-point k-mesh for the optics, 136 bands, k·p interpolation between the k-points): 59 s on 4 vCPUs (AMD EPYC)."]}}